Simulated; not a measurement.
{"material": "amorphous SiO₂/largely crystalline HfO₂ with an oxide layer of 75% Ce and 25% Lu", "family": "dipole layers between amorphous silica and largely crystalline hafnia", "design": {"dopant": "Lu", "codopant": "Ce", "share": 75}, "added_cations_1e14_per_cm2": {"Ce": 5.44, "Lu": 1.81}, "method": "Learned potentials made this structure. NEP89 quenched the two films, and PET-MAD relaxed them, and then, with every mass set to 25 u, melted the middle of the stack at 5000 K, held it at 3200 K for 4.5 ps, cooled it to 1400 K in 9 ps and then to 100 K, and relaxed it. r²SCAN at 500 eV (PAW, Γ point, dipole correction) then relaxed it for up to 12 steps, towards 0.12 eV/Å. Atoms tagged 0 stayed where the potentials put them, and those tagged 2 moved as one body. The undoped stacks' and crystalline oxides' values were calculated beforehand in the DFT code, with the same PAW files. A threshold shift is the vacuum step of a blank, which is the same stack with a layer of HfO₂, less this stack's.", "check_against_measurements": "This method missed its check: for six elements, differences between mean shifts were 0.32 V off, where 0.25 was allowed and predicting no change gives 0.44. That supports a large change's direction, and not its size. The other quantities are unchecked. No measured shift was compared for Ce. No measured shift was compared for Lu.", "limits": "There is no silicon channel, gate metal or fixed charge, and the layer was put at the interface by hand. The potentials have no explicit long-range electrostatics. PET-MAD's energies favour large dipoles more than r²SCAN's do, so it probably exaggerates differences between layers. The slab's free faces can set its gap. The melt's height is fixed by an assumed volume for each oxide, which the added thickness mostly repeats.", "note": "This is one small glass. Its step scatters from glass to glass by 0.6 to 1.2 V, depending on the layer, so only the mean of many is a prediction. A state's shares are as the DFT code divides it among the atoms, and another division would give other shares.", "zero_of_the_shifts": "The blank only adds HfO₂ to HfO₂, which should shift nothing, yet its vacuum step lies 0.26 ± 0.05 V from that of the stack with no layer, for an unknown cause. So the zero of these shifts is unsure by about that much, and those from the blank were mostly more negative than the measured ones.", "threshold_shift_of_all_cells_V": {"mean": -0.427, "standard_error": 0.062, "cells": 127, "mean_from_the_stack_with_no_layer": -0.159}, "left_out_of_the_mean_because": "the gap was under 0.2 eV", "r2SCAN": {"vacuum_step_hafnia_less_silica_eV": -0.809, "slab_gap_eV": 0.051, "highest_filled_state_shares": {"Si": 0.01, "O": 0.72, "Hf": 0.01, "Ce": 0.26, "Lu": 0.0}, "lowest_empty_state_shares": {"Si": 0.0, "O": 0.03, "Hf": 0.0, "Ce": 0.97, "Lu": 0.0}, "threshold_shift_V": -0.664, "largest_force_left_eV_per_angstrom": 1.114, "dopants": {"Ce": {"effective_coordination_number": 3.94, "oxygen_bond_angstrom": 2.159, "share_of_its_oxygens_on_Si": 0.45, "share_of_its_oxygens_on_Hf": 0.5}, "Lu": {"effective_coordination_number": 5.2, "oxygen_bond_angstrom": 2.214, "share_of_its_oxygens_on_Si": 0.42, "share_of_its_oxygens_on_Hf": 0.83}}, "Si_O_Si_bridges": 37, "oxygens_on_one_Si": 22, "O_O_bonds": 0}, "structure_from_the_learned_potentials": {"cell_angstrom": [10.5, 10.5, 29.0], "elements": "Si Si O O O O O Si O O Si O O O Si O O O Si O O Si Si O O O O Si O O O O Si O Si O Si O Si O O O O O Si O Si Si Si O O Si Si O O O O O O Si O O O O O Si O Si Si O Si O O O O Hf O Hf Hf Hf O O O O O O Hf Hf Hf O O O Hf Hf Hf O O O O O Hf O O O O Hf Hf O O Hf O Hf O O O Hf Hf O O O Hf Hf O O Hf O Hf Hf O Hf O Hf O O O O O O O O O O O O O O O Ce Lu O O Ce O Ce O O Ce O O O Lu Ce Ce O O O O", "tags": "00011101010000001100100100011011000111101101111110000000010110110001011022212212211211211212211211212222111122221212121212111122212211111111222211111111111111111111111", "positions_angstrom": [[7.484, 8.54, 5.978], [7.099, 0.85, 5.967], [1.597, 6.34, 5.636], [6.504, 0.46, 9.276], [3.304, 4.237, 10.19], [3.994, 0.325, 13.805], [4.735, 9.194, 8.645], [1.602, 9.215, 11.316], [6.748, 2.186, 5.101], [2.54, 9.933, 17.569], [2.865, 2.581, 6.104], [6.34, 3.605, 7.211], [8.898, 7.745, 6.025], [1.711, 3.65, 5.667], [1.023, 4.974, 6.278], [5.766, 0.5, 6.867], [7.942, 6.424, 16.052], [5.779, 9.67, 11.514], [5.43, 6.338, 5.742], [4.28, 2.982, 5.463], [8.449, 5.324, 13.634], [6.027, 9.98, 8.117], [9.657, 0.68, 7.797], [0.32, 2.412, 11.126], [5.428, 6.012, 7.357], [2.886, 7.628, 7.593], [1.308, 4.886, 7.88], [0.859, 1.452, 12.346], [1.594, 6.316, 10.028], [9.919, 5.189, 6.086], [2.807, 8.218, 15.378], [2.091, 8.285, 12.545], [6.574, 5.019, 7.994], [10.076, 2.051, 8.592], [5.82, 3.424, 5.67], [2.504, 5.545, 12.32], [6.682, 0.325, 10.904], [1.374, 4.84, 14.628], [2.922, 9.558, 19.1], [6.456, 7.503, 5.312], [1.695, 2.435, 13.361], [10.072, 4.592, 9.654], [7.07, 8.876, 7.527], [1.794, 0.314, 11.644], [7.243, 3.02, 11.829], [6.2, 4.735, 9.496], [2.929, 5.736, 10.806], [1.207, 3.221, 14.683], [9.08, 9.308, 10.318], [3.097, 2.569, 7.703], [2.08, 8.963, 5.507], [1.762, 10.338, 6.337], [2.645, 7.499, 5.988], [8.332, 1.097, 6.987], [2.472, 10.2, 7.781], [7.482, 9.965, 5.167], [10.321, 6.966, 8.037], [2.493, 8.909, 9.979], [4.007, 6.961, 5.299], [0.529, 5.74, 8.985], [3.77, 8.187, 19.312], [2.395, 1.121, 5.583], [9.4, 9.977, 8.847], [4.25, 6.66, 10.6], [0.201, 0.15, 6.667], [9.241, 6.435, 6.915], [7.943, 5.784, 7.607], [9.843, 2.986, 9.974], [3.154, 8.936, 8.515], [0.008, 8.977, 11.004], [4.138, 7.359, 15.832], [5.884, 4.93, 5.014], [5.571, 4.213, 21.969], [5.574, 7.714, 21.962], [8.099, 0.72, 22.163], [10.436, 7.833, 19.679], [8.096, 7.718, 22.16], [4.315, 0.714, 23.546], [2.738, 6.106, 18.686], [9.564, 4.216, 23.558], [2.845, 7.71, 22.153], [1.346, 7.586, 18.23], [1.5, 6.05, 20.382], [0.324, 0.726, 21.965], [1.647, 9.574, 20.162], [9.582, 9.641, 19.889], [4.316, 4.212, 23.552], [5.808, 0.744, 19.732], [8.155, 5.956, 18.012], [5.605, 2.466, 23.926], [0.569, 1.014, 17.919], [0.32, 4.214, 21.975], [9.565, 7.717, 23.547], [8.685, 1.129, 14.467], [0.378, 4.257, 19.824], [3.165, 2.46, 23.981], [1.778, 4.371, 18.416], [9.615, 2.705, 19.185], [0.356, 9.468, 23.909], [0.426, 7.275, 14.929], [1.733, 9.464, 22.442], [0.322, 7.712, 21.965], [2.849, 0.717, 22.156], [3.166, 9.462, 23.967], [8.287, 1.952, 16.389], [0.025, 0.909, 19.819], [5.793, 4.166, 19.787], [6.652, 0.464, 17.946], [8.415, 5.972, 23.98], [9.568, 0.718, 23.55], [5.575, 0.724, 21.967], [1.729, 2.464, 22.455], [7.162, 10.272, 14.724], [5.604, 9.465, 23.914], [4.877, 2.692, 18.659], [6.981, 5.966, 22.452], [10.058, 2.632, 17.068], [8.096, 4.217, 22.172], [9.366, 7.967, 17.766], [3.166, 5.967, 23.978], [6.227, 2.451, 16.951], [6.983, 9.468, 22.45], [1.395, 2.449, 20.379], [8.34, 2.987, 10.599], [5.636, 7.538, 19.846], [6.772, 2.425, 20.389], [4.313, 7.711, 23.542], [1.728, 5.961, 22.454], [8.417, 9.467, 23.978], [2.171, 6.732, 13.864], [0.355, 5.968, 23.926], [6.981, 2.468, 22.457], [1.639, 2.615, 16.142], [6.222, 3.798, 15.48], [3.86, 0.364, 19.43], [6.462, 4.415, 12.082], [6.934, 4.309, 18.14], [9.526, 9.997, 15.818], [6.44, 9.406, 20.319], [6.876, 5.933, 20.322], [8.417, 2.466, 23.986], [5.604, 5.965, 23.918], [0.357, 2.464, 23.929], [2.845, 4.213, 22.169], [3.897, 6.44, 17.107], [5.467, 8.3, 15.816], [6.148, 1.86, 11.266], [6.356, 6.807, 10.957], [9.774, 5.491, 15.194], [4.148, 6.39, 14.494], [10.213, 0.749, 13.243], [4.506, 2.906, 9.316], [9.545, 5.961, 19.58], [0.728, 8.867, 16.414], [8.097, 8.016, 10.266], [9.659, 4.619, 17.218], [6.562, 5.395, 14.268], [4.41, 5.679, 19.727], [10.062, 3.016, 14.923], [8.265, 0.005, 11.14], [3.036, 1.663, 17.546], [5.158, 9.476, 13.701], [7.534, 9.108, 16.701], [7.792, 2.335, 13.183], [6.266, 7.294, 12.886], [4.634, 1.616, 16.299], [6.762, 7.543, 18.217]]}, "structure_after_r2SCAN": {"cell_angstrom": [10.5, 10.5, 29.0], "elements": "Si Si O O O O O Si O O Si O O O Si O O O Si O O Si Si O O O O Si O O O O Si O Si O Si O Si O O O O O Si O Si Si Si O O Si Si O O O O O O Si O O O O O Si O Si Si O Si O O O O Hf O Hf Hf Hf O O O O O O Hf Hf Hf O O O Hf Hf Hf O O O O O Hf O O O O Hf Hf O O Hf O Hf O O O Hf Hf O O O Hf Hf O O Hf O Hf Hf O Hf O Hf O O O O O O O O O O O O O O O Ce Lu O O Ce O Ce O O Ce O O O Lu Ce Ce O O O O", "tags": "00011101010000001100100100011011000111101101111110000000010110110001011022212212211211211212211211212222111122221212121212111122212211111111222211111111111111111111111", "positions_angstrom": [[7.484, 8.54, 5.978], [7.099, 0.85, 5.967], [1.597, 6.34, 5.636], [6.384, 0.435, 9.36], [3.444, 4.31, 10.114], [3.464, 0.677, 13.963], [4.735, 9.194, 8.645], [1.614, 9.338, 11.285], [6.748, 2.186, 5.101], [2.965, 10.154, 17.419], [2.865, 2.581, 6.104], [6.34, 3.605, 7.211], [8.898, 7.745, 6.025], [1.711, 3.65, 5.667], [1.023, 4.974, 6.278], [5.766, 0.5, 6.867], [8.293, 6.634, 16.026], [5.701, 10.175, 11.973], [5.43, 6.338, 5.742], [4.28, 2.982, 5.463], [8.758, 5.446, 13.642], [6.027, 9.98, 8.117], [9.657, 0.68, 7.797], [0.511, 2.565, 10.99], [5.428, 6.012, 7.357], [2.886, 7.628, 7.593], [1.308, 4.886, 7.88], [1.039, 1.634, 12.224], [1.656, 6.31, 10.012], [9.919, 5.189, 6.086], [3.244, 8.514, 15.159], [2.102, 8.427, 12.511], [6.574, 5.019, 7.994], [10.076, 2.051, 8.592], [5.82, 3.424, 5.67], [2.863, 5.742, 12.231], [6.642, 0.486, 11.006], [1.667, 5.051, 14.497], [3.318, 9.788, 18.957], [6.456, 7.503, 5.312], [1.901, 2.679, 13.15], [10.055, 4.664, 9.61], [7.07, 8.876, 7.527], [1.905, 0.439, 11.53], [7.371, 3.16, 11.801], [6.192, 4.622, 9.472], [3.099, 5.864, 10.679], [1.509, 3.431, 14.523], [9.063, 9.408, 10.346], [3.097, 2.569, 7.703], [2.08, 8.963, 5.507], [1.762, 10.338, 6.337], [2.645, 7.499, 5.988], [8.332, 1.097, 6.987], [2.472, 10.2, 7.781], [7.482, 9.965, 5.167], [10.321, 6.966, 8.037], [2.469, 8.92, 9.961], [4.007, 6.961, 5.299], [0.562, 5.776, 8.977], [4.162, 8.426, 19.206], [2.395, 1.121, 5.583], [9.38, 10.004, 8.849], [4.397, 6.741, 10.307], [0.201, 0.15, 6.667], [9.241, 6.435, 6.915], [7.943, 5.784, 7.607], [9.918, 3.048, 9.915], [3.154, 8.936, 8.515], [0.005, 9.142, 11.037], [4.504, 7.59, 15.676], [5.884, 4.93, 5.014], [5.964, 4.43, 21.841], [5.966, 7.93, 21.834], [8.492, 0.936, 22.035], [10.817, 8.089, 19.578], [8.489, 7.934, 22.032], [4.708, 0.93, 23.418], [3.12, 6.354, 18.567], [9.957, 4.432, 23.43], [3.238, 7.927, 22.025], [1.735, 7.846, 18.12], [1.896, 6.264, 20.25], [0.717, 0.943, 21.837], [2.042, 9.816, 20.015], [9.978, 9.891, 19.766], [4.709, 4.428, 23.424], [6.193, 0.922, 19.649], [8.498, 6.141, 18.002], [5.998, 2.682, 23.798], [0.996, 1.237, 17.784], [0.713, 4.43, 21.847], [9.958, 7.933, 23.419], [8.979, 1.403, 14.454], [0.794, 4.486, 19.696], [3.558, 2.676, 23.853], [2.194, 4.59, 18.279], [10.028, 2.921, 19.081], [0.749, 9.685, 23.781], [0.825, 7.483, 14.952], [2.126, 9.681, 22.314], [0.715, 7.929, 21.836], [3.242, 0.933, 22.028], [3.559, 9.678, 23.839], [8.686, 2.22, 16.4], [0.447, 1.134, 19.707], [6.135, 4.369, 19.654], [7.048, 0.645, 17.873], [8.808, 6.188, 23.852], [9.961, 0.934, 23.422], [5.968, 0.94, 21.839], [2.122, 2.68, 22.327], [7.359, 10.702, 14.901], [5.997, 9.681, 23.786], [5.216, 2.935, 18.459], [7.374, 6.182, 22.323], [10.481, 2.879, 16.991], [8.489, 4.433, 22.044], [9.78, 8.273, 17.64], [3.559, 6.183, 23.85], [6.626, 2.626, 16.85], [7.376, 9.685, 22.322], [1.812, 2.685, 20.245], [8.45, 3.032, 10.584], [6.007, 7.746, 19.738], [7.12, 2.639, 20.25], [4.706, 7.927, 23.413], [2.121, 6.177, 22.326], [8.81, 9.684, 23.85], [2.507, 6.902, 13.794], [0.748, 6.185, 23.798], [7.374, 2.684, 22.329], [2.022, 2.84, 15.955], [6.493, 3.874, 15.364], [4.245, 0.595, 19.301], [6.718, 4.612, 12.074], [7.311, 4.491, 18.023], [9.843, 10.226, 15.644], [6.821, 9.617, 20.201], [7.262, 6.116, 20.161], [8.81, 2.683, 23.857], [5.997, 6.182, 23.79], [0.75, 2.68, 23.801], [3.238, 4.429, 22.041], [4.249, 6.749, 17.002], [5.849, 8.503, 15.661], [6.196, 2.116, 11.161], [6.532, 6.672, 10.929], [10.107, 5.725, 15.144], [4.445, 6.484, 14.457], [10.391, 0.978, 13.129], [4.549, 2.905, 9.28], [9.936, 6.215, 19.492], [1.106, 9.143, 16.31], [8.111, 8.105, 10.264], [10.064, 4.874, 17.172], [6.862, 5.658, 14.293], [4.782, 5.905, 19.601], [10.373, 3.209, 14.83], [8.218, 0.092, 11.14], [3.396, 1.904, 17.408], [5.103, 10.391, 14.209], [7.902, 9.308, 16.607], [7.887, 2.42, 13.133], [6.492, 7.284, 12.747], [5.044, 1.614, 16.165], [7.15, 7.766, 18.133]]}, "run_times": ["melt and quench of 2 cells with the learned potential PET-MAD, 64 runs (167 atoms): 2,022 to 11,481 s each on 4 vCPUs (AMD EPYC, Intel Xeon).", "r²SCAN relaxation, 128 runs (167 atoms): 419 to 11,751 s each on 16 vCPUs (AMD EPYC, Intel Xeon).", "HSE06 single point, 4 runs (167 atoms): 603 to 1,278 s each on 16 vCPUs (AMD EPYC, Intel Xeon)."]}